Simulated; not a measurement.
{"formula": "Hf8C5", "space_group": "R-3m", "property": "relaxed structure and formation energy", "method": {"name": "r²SCAN", "program": "dft", "known_error": "On alloys and other crystals with few anions or none in our tests, it missed measured formation enthalpies by 0.05 eV per atom and volumes by 1.5% on average. Its competing phases and elements may have used any of our builds. Put on one zero, their energies agreed within 0.13 meV per atom in nine of ten, but about one magnetic run in fifty ended in another state."}, "notes": ["A learned potential took the relaxation's first steps, and DFT finished it. No distortion of lower symmetry was looked for, except any that an order of spins or orbitals brings, so the crystal may be unstable against one.", "The values with spin–orbit coupling rest on a further run, with no atom moved. All the others leave it out.", "The hull is built from a list of measured and predicted phases of these elements, in the same method. Most of those were relaxed by a learned potential and then loosely by DFT, which in a few left the potential's cell as it was.", "In our tests the cohesive energies of 22 transition metals missed by 0.4 eV per atom on average, and a compound carries its elements' errors in proportion.", "The states at the Fermi level are averaged over about 0.1 eV.", "A label such as Hf1 counts that element's sites, in the structure's order.", "The formation energy is relative to hcp Hf and graphite.", "Our list of phases has no other structure of this formula, so none was compared."], "values": {"formation_energy_eV_per_atom": -0.868, "energy_above_hull_meV_per_atom": 26, "cohesive_energy_eV_per_atom": 7.71, "band_gap_eV": 0.0, "states_at_fermi_level_per_eV_per_atom": 0.3, "unenhanced_sommerfeld_coefficient_mJ_per_K2_per_mol_of_atoms": 0.71, "density_g_per_cm3": 12.48, "volume_Å3_per_atom": 15.24, "magnetic_order": "none", "formation_energy_with_spin_orbit_eV_per_atom": -0.87, "band_gap_with_spin_orbit_eV": 0.0, "states_at_fermi_level_with_spin_orbit_per_eV_per_atom": 0.31, "dimensions_of_bonding": 3, "is_polar": false, "nearest_neighbours_Å": {"Hf–C": 2.26}, "neighbours": {"Hf1": "3 C at 2.26 Å and 12 Hf (3 at 3.12, 6 at 3.28 and 3 at 3.41 Å)", "Hf2": "4 C (2 at 2.26, 1 at 2.31 and 1 at 2.32 Å) and 12 Hf at 3.12 to 3.41 Å", "C1": "6 Hf at 2.31 Å", "C2": "6 Hf at 2.32 Å", "C3": "6 Hf at 2.26 Å"}, "lowest_mixture_of_other_formulas": [{"formula": "Hf3C2", "space_group": "Fddd", "share_of_atoms": 0.962, "formation_energy_eV_per_atom": -0.929, "structure_is_from": "Alexandria"}, {"formula": "Hf", "share_of_atoms": 0.038}], "energy_above_that_mixture_meV_per_atom": 26}, "structure": {"cell": {"a": 6.553, "c": 15.976}, "sites": [["Hf", "6c", 0, 0, 0.2444], ["Hf", "18h", 0.1629, 0.8371, 0.0869], ["C", "3a", 0, 0, 0], ["C", "3b", 0, 0, 0.5], ["C", "9d", 0.5, 0, 0.5]], "relaxed_in": "r²SCAN", "before_relaxation": {"source": "a calculated one, made by putting other elements into a structure from the Materials Project or the Crystallography Open Database and relaxing it with the learned potential PET-OMat", "space_group": "R-3m", "cell": {"a": 6.553, "c": 16.022}, "sites": [["Hf", "6c", 0, 0, 0.2451], ["Hf", "18h", 0.163, 0.837, 0.0871], ["C", "3a", 0, 0, 0], ["C", "3b", 0, 0, 0.5], ["C", "9d", 0.5, 0, 0.5]]}}, "notes_on_the_results": {"notes": ["Through its 3 C, Hf1 shares edges with 3 Hf, and corners with 9 Hf (Hf–C–Hf 93 to 180°). Through its 4 C, Hf2 shares edges with 5 Hf, and corners with 10 Hf (Hf–C–Hf 92 to 180°).", "The relaxed crystal is itself among the listed phases, one built by analogy with a form of Ti₈C₅.", "No lower state came from starting with parallel spins.", "It has no gap, as the valence and conduction bands overlap, by at least 0.24 eV.", "With spin–orbit coupling it has no gap, as the valence and conduction bands overlap by at least 0.21 eV. Without it there is none, as they overlap by at least 0.24 eV. The two overlaps come from different k-points, so a change in them needn't all be the coupling's."]}, "run_times": {"relaxation_and_ground_state": ["The learned potential PET-MAD, first guess at the structure, which DFT may not use (13 atoms): 9 s on 4 vCPUs (AMD EPYC).", "r²SCAN single point, 5 runs (13 atoms): from 7 s (243 k-points, light settings) to 38 s (243 k-points, spin-polarised, light settings) on 4 vCPUs, summing to 1.7 min.", "r²SCAN relaxation (13 atoms, 6×6×6 k-mesh, 5 steps): 15 s on 4 vCPUs (AMD EPYC 9R45).", "r²SCAN single point with band energies, 3 runs (13 atoms, 6×6×6 k-mesh): from 14 s (bands at 23 k-points) to 56 s (bands at 116 k-points) on 4 vCPUs, summing to 87 s.", "r²SCAN single point with band energies (13 atoms, 6×6×6 k-mesh, bands at 420 k-points): 3 s on one H100 GPU.", "r²SCAN single point with density of states (13 atoms, 98 k-points, 784-point k-mesh for the density of states): 20 s on 4 vCPUs (Intel Xeon 6975P-C).", "r²SCAN+SOC single point with density of states (13 atoms, 98 k-points, 784-point k-mesh for the density of states): 2.9 min on 4 vCPUs (Intel Xeon).", "r²SCAN+SOC single point with band energies (13 atoms, 98 k-points, bands at 12 k-points): 35 s on 4 vCPUs (AMD EPYC 9R45).", "Together these used 29 vCPU-minutes and 3 s of an H100."]}}